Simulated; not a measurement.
{"formula": "SrVH2O", "space_group": "I4/mcm", "property": "band gap and magnetic moments under pressure", "method": {"name": "r²SCAN, from cells of slightly less and more volume with the shape and atoms relaxed, at 0 K", "program": "dft", "known_error": "In our tests of r²SCAN on nine mostly stiff crystals without moments, the gap's dE/d ln V was on average 1.0 eV from the measured one and its dE/dP 7 meV per GPa, though a soft crystal's error per GPa can be many times that, and those tests say nothing of a magnet's slopes."}, "notes": ["The remaining notes are on the crystal's structure and ground state.", "r²SCAN can choose the wrong magnetic order, or give one to a crystal that really has none."], "caution": "Some of these results are doubtful; see the notes after them.", "structure": {"cell": {"a": 5.207, "c": 8.353}, "sites": [["Sr", "4b", 0, 0.5, 0.25], ["V", "4c", 0, 0, 0], ["O", "4a", 0, 0, 0.25], ["H", "8h", 0.2385, 0.7385, 0]], "relaxed_in": "r²SCAN", "starting_structure": "a calculated one, made by putting other elements into a structure from the Materials Project or the Crystallography Open Database and relaxing it with the learned potential PET-OMat"}, "values": {"gap_slope_with_pressure_meV_per_GPa": null, "gap_slope_with_log_volume_eV": null, "least_direct_gap_slope_with_log_volume_eV": 1.71, "log_moment_slope_with_log_volume": 0.25, "hydrostatic_bulk_modulus_GPa": 97.9}, "ground_state": {"method": "r²SCAN", "program": "dft", "energy_above_hull_meV_per_atom": 5, "band_gap_eV": 1.57, "magnetic_order": "antiferromagnetic"}, "notes_on_the_results": {"notes": ["With 2% less and more volume (steps of 0.02 in ln V), and the shape and atoms relaxed, in the same magnetic order, the pressure changes by +2.04 and −1.88 GPa, which is a bulk modulus of 97.9 GPa. Each 1% of volume changes a by 0.36% and c by 0.29%.", "The r²SCAN gap changes by −22 meV when squeezed and by +31 meV when stretched. Those make no single slope. The squeezed side alone gives a dE/d ln V of 1.09 eV and the stretched side 1.54, and neither counts as a result.", "The least direct gap changes by −35 meV when squeezed and by +34 meV when stretched, so its dE/d ln V is 1.71 eV and its dE/dP is −17.5 meV per GPa.", "The integral of the spin density's size, which is 0.59 μB per atom, changes by −0.50% when squeezed and by +0.48% when stretched, so d ln m/d ln V is 0.25.", "The remaining notes are on the crystal's structure and ground state.", "Without a U, the gap in r²SCAN of a compound with moments on an open d shell can be several times too narrow."]}, "run_times": {"this_property": ["r²SCAN relaxation in a fixed cell, 5 runs (10 atoms, 7×7×7 k-mesh, spin-polarised): from 8 s (1 step) to 19 s (6 steps) on 16 vCPUs, summing to 59 s.", "r²SCAN single point with band energies, 3 runs (10 atoms, 7×7×7 k-mesh, spin-polarised): from 10 s to 18 s (both of those: bands at 57 k-points) on 16 vCPUs (Intel Xeon), summing to 40 s.", "Together these used 26 vCPU-minutes."]}}